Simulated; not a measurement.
{"material": "I-43d Y₂C₃(110) on Fm-3m Co₂FeAl(110)", "family": "joints between two conductors", "design": {"substrate": "Co2FeAl", "film": "Y2C3", "fit": 1}, "method": "One abrupt interface between two stoichiometric slabs in vacuum, at 0 K, with the film strained to the substrate. Indices are on the axes of each space group's standard setting. Each crystal was relaxed beforehand in r²SCAN+rVV10 in VASP. The learned potential PET-MAD ranked its faces and endings, and with D3 chose the arrangement, and but for magnetic metals and some other magnets set the film's thinning and inner displacements and each slab's far face, which DFT holds as they are. r²SCAN+rVV10 in our DFT code (PAW, 480 eV, dipole correction) relaxed up to 6 Å on each side of the interface, and the same atoms of each slab alone, for up to three pairs of endings. The values are those of the pair with the highest work of separation less the cost of its two cuts, which is the potential's less what the bare slabs gain in DFT.", "check_against_measurements": {"summary": "The works were compared with published values for 30 pairs. The 6 pairs of solid elements, whose values rest on estimated surface energies, were 0.27 J/m² off (root mean square), but the 24 of a metal on a carbide, nitride or boride, mostly measured as liquid drops and then raised by 28% (the median by which the solid metals' calculated surface energies exceed their liquids' measured surface tensions), were 1.3 J/m² too high on average, and their differences hardly beat predicting none (1.15 against 1.26 J/m²). The work functions of 41 faces, nearly all of elements, were 0.31 eV off, and 0.11 eV too low on average. Works between other compounds, and the distance, are unchecked. About a fifth of the library was added after this comparison: most of its magnets, ordered alloys and semimetals, every crystal of over 24 atoms, and those with Pr, Nd or a noble gas.", "properties": {"work of separation": {"bar": "missed, with an error in a change of 1.18 J/m², against a bar of 0.45 and 1.44 for predicting no change", "least_change_taken_as_resolved": "1.45 J/m²"}, "contact potential": {"bar": "missed, with an error in a change of 0.41 eV, against a bar of 0.30 and 0.82 for predicting no change", "least_change_taken_as_resolved": "0.45 eV"}}}, "warnings": ["Nothing tests how far the two crystals would react in time, or whether this interface could be grown. Other faces, endings or oxygen contents can give very different values."], "caution": "Some of these results are doubtful; see the notes after them.", "substrate": {"formula": "Co2FeAl", "space_group": "Fm-3m", "lattice_lengths_A": [5.644, 5.644, 5.644], "face": "(110)", "cells_in_the_ending": 1, "outer_planes_before_relaxing": "Co₂FeAl, Co₂FeAl at 2.0 Å", "on_the_relaxed_bare_face": "each element's outermost atom lies at a depth of 0.0 Å for Al, 0.0 Å for Co and 0.1 Å for Fe", "bare_work_function_eV": 4.87}, "film": {"formula": "Y2C3", "space_group": "I-43d", "lattice_lengths_A": [8.221, 8.221, 8.221], "face": "(110)", "cells_in_the_ending": 1, "outer_planes_before_relaxing": "Y₂C, Y at 0.6 Å, C₃ at 1.4 Å, C at 1.7 Å", "on_the_relaxed_bare_face": "each element's outermost atom lies at a depth of 0.0 Å for Y and 0.3 Å for C", "note": "The lattice lengths are the unstrained crystal's, and the bare levels the strained film's.", "bare_work_function_eV": 3.11}, "fit": "1 cell of Y₂C₃(110) on 2 of Co₂FeAl(110), with [1-11] along [1-1-2], in 45.0 Å² and 88 atoms; the film is strained by −2.9% and −2.9% in the plane and +3.0% along its normal", "values": {"work_of_separation_J_per_m2": 2.65, "shortest_distance_across_A": 2.02, "contact_potential_eV": -1.76}, "standard_errors": {}, "definitions": {"work_of_separation_J_per_m2": "The energy to part the interface into two relaxed slabs, with the film still strained.", "shortest_distance_across_A": "The shortest distance between an atom of the substrate and one of the film.", "contact_potential_eV": "The film's work function less the substrate's, on the bare faces that join."}, "search": ["the learned potential PET-MAD, with D3's dispersion, relaxed 30 placings of 3 pairs of endings, and has a work of separation of 2.93 J/m² for this one", "Co₂FeAl ends, before relaxing and in one cell of its face, in Co₂FeAl, Co₂FeAl at 2.0 Å", "Y₂C₃ ends, before relaxing and in one cell of its face, in Y₂C, Y at 0.6 Å, C₃ at 1.4 Å, C at 1.7 Å", "the potential has no spin, and was given Ni in place of Co and Cr in place of Fe", "in the search, ferromagnetic Co₂FeAl kept its bulk's structure throughout"], "other_endings": ["in the same DFT with Y₂C₃ ending in YC, Y at 0.6 Å, C₃ at 1.4 Å, C at 1.7 Å (the cut goes through a plane of Y₂C₂, and leaves it partly filled, with YC), which ranks 0.49 J/m² behind: contact potential −2.15 eV and work of separation 2.33 J/m², with a bare work function of 2.72 eV for Y₂C₃ and C–Co nearest across (its joined cell's furthest atom, of Y, moved 0.67 Å; less sure, for a slab that may have changed form and an unsettled relaxation)", "in the same DFT with Y₂C₃ ending in C, Y at 0.3 Å, C₃ at 1.1 Å, C at 1.5 Å, which ranks 0.85 J/m² behind: contact potential −2.21 eV and work of separation 1.79 J/m², with a bare work function of 2.66 eV for Y₂C₃ and C–Co nearest across (its joined cell's furthest atom, of Y, moved 1.55 Å; less sure, for a rearranged joined cell, the start of a reaction or of mixing and a slab that may have changed form)"], "bonding": "shortest distance across 2.02 Å (C–Co, the film's atom first); contacts within 1.17 times their covalent radii and 0.7 Å of both atoms' shortest: C–Co 4.4 per nm² at 2.02–2.18 Å, C–Fe 2.2 per nm² at 2.08 Å, Y–Fe 2.2 per nm² at 2.68 Å, Y–Co 11.1 per nm² at 2.71–3.38 Å, Y–Al 8.9 per nm² at 3.11–3.57 Å", "structure": {"cell_A": [[3.991, 5.644, 0.0], [-3.991, 5.644, 0.0], [0.0, 0.0, 38.4]], "symbols": "Co Co Fe Al Co Co Fe Al Co Co Fe Al Co Co Fe Al Co Co Fe Al Co Co Fe Al Co Co Fe Al Co Co Fe Al Co Co Fe Al Co Co Fe Al Co Co Fe Al Co Co Fe Al C Y C C C C Y C Y Y C Y C C C C Y C Y Y C Y C C C C Y C Y Y C Y C C C C Y C Y Y", "substrate_atoms": 48, "positions_from_the_learned_potential_A": [[0.0, 4.23, 7.29], [0.0, 1.41, 7.29], [2.0, 2.82, 7.29], [-2.0, 5.64, 7.29], [-2.0, 7.05, 9.29], [2.0, 4.23, 9.29], [0.0, 0.0, 9.29], [-0.0, 2.82, 9.29], [-0.0, 4.23, 11.28], [-0.0, 1.41, 11.28], [2.0, 2.82, 11.28], [-2.0, 5.64, 11.28], [-2.0, 7.05, 13.28], [2.0, 4.23, 13.28], [0.0, 0.0, 13.28], [0.0, 2.82, 13.28], [-0.0, 4.23, 15.27], [-0.0, 1.41, 15.27], [2.0, 2.82, 15.27], [-2.0, 5.64, 15.27], [-2.0, 7.05, 17.27], [2.0, 4.23, 17.27], [0.0, 0.0, 17.27], [-0.0, 2.82, 17.27], [0.0, 9.88, 7.29], [-0.0, 7.05, 7.29], [-2.0, 2.82, 7.29], [2.0, 5.64, 7.29], [2.0, 7.05, 9.29], [-2.0, 4.23, 9.29], [0.0, 5.64, 9.29], [0.0, 8.47, 9.29], [0.0, 9.88, 11.28], [-0.0, 7.05, 11.28], [2.0, 8.47, 11.28], [2.0, 5.64, 11.28], [2.0, 7.05, 13.28], [-2.0, 4.23, 13.28], [0.0, 5.64, 13.28], [-0.0, 8.47, 13.28], [0.0, 9.88, 15.27], [-0.0, 7.05, 15.27], [-2.0, 2.82, 15.27], [2.0, 5.64, 15.27], [2.0, 7.05, 17.27], [-2.0, 4.23, 17.27], [0.0, 5.64, 17.27], [-0.0, 8.47, 17.27], [1.77, 3.31, 31.11], [0.06, 8.33, 30.96], [0.72, 3.8, 30.62], [1.3, 6.48, 29.97], [2.44, 7.05, 29.92], [-3.12, 4.5, 29.77], [-0.66, 5.25, 29.24], [-3.02, 5.08, 28.58], [0.65, 1.91, 28.95], [2.55, 4.76, 28.68], [-0.84, 7.77, 28.89], [1.41, 8.29, 27.89], [-1.0, 7.38, 27.62], [0.58, 3.94, 27.34], [-0.63, 4.32, 26.91], [2.92, 6.64, 26.91], [-2.58, 5.5, 26.27], [2.96, 5.66, 26.0], [-1.4, 8.88, 25.67], [0.59, 6.06, 25.63], [1.0, 8.67, 25.6], [-0.64, 2.63, 25.11], [1.01, 9.17, 24.36], [-2.7, 6.6, 23.95], [-1.43, 6.89, 24.22], [0.87, 4.22, 24.04], [3.39, 5.43, 23.14], [0.98, 5.32, 23.25], [0.63, 7.49, 22.42], [-1.37, 4.74, 22.7], [-1.05, 2.43, 22.06], [1.31, 2.72, 22.32], [-0.87, 1.39, 21.18], [0.39, 9.82, 20.91], [-0.74, 9.24, 21.31], [-0.52, 5.5, 20.44], [2.04, 5.18, 19.83], [-0.35, 5.62, 19.13], [-1.55, 3.28, 19.75], [-2.77, 6.35, 19.75]], "relaxed_positions_A": [[0.0, 4.23, 7.29], [0.0, 1.41, 7.29], [2.0, 2.82, 7.29], [-2.0, 5.64, 7.29], [-2.0, 7.05, 9.29], [2.0, 4.23, 9.29], [0.0, 0.0, 9.29], [0.0, 2.82, 9.29], [0.0, 4.23, 11.28], [0.0, 1.41, 11.28], [2.0, 2.82, 11.28], [-2.0, 5.64, 11.28], [-1.99, 7.06, 13.28], [2.0, 4.23, 13.29], [0.0, 0.0, 13.26], [0.0, 2.83, 13.27], [-0.0, 4.22, 15.3], [0.0, 1.44, 15.27], [1.99, 2.81, 15.31], [-1.98, 5.66, 15.25], [-1.97, 6.94, 17.37], [2.0, 4.28, 17.26], [-0.04, -0.01, 17.06], [0.04, 2.8, 17.36], [0.0, 9.88, 7.29], [0.0, 7.05, 7.29], [-2.0, 2.82, 7.29], [2.0, 5.64, 7.29], [2.0, 7.05, 9.29], [-2.0, 4.23, 9.29], [0.0, 5.64, 9.29], [0.0, 8.47, 9.29], [0.0, 9.88, 11.28], [0.0, 7.05, 11.28], [2.0, 8.47, 11.28], [2.0, 5.64, 11.28], [2.0, 7.06, 13.29], [-1.99, 4.23, 13.28], [0.0, 5.64, 13.28], [0.0, 8.45, 13.26], [0.01, 9.86, 15.24], [-0.0, 7.06, 15.28], [-1.99, 2.83, 15.31], [1.97, 5.65, 15.26], [2.0, 7.01, 17.35], [-1.99, 4.32, 17.29], [0.02, 5.65, 17.27], [-0.01, 8.47, 17.26], [1.08, 3.17, 30.97], [-0.63, 8.18, 30.82], [0.03, 3.66, 30.49], [0.61, 6.33, 29.84], [1.75, 6.91, 29.78], [-3.81, 4.36, 29.63], [-1.35, 5.1, 29.1], [-3.72, 4.93, 28.44], [-0.04, 1.76, 28.81], [1.86, 4.61, 28.55], [-1.53, 7.62, 28.75], [0.72, 8.14, 27.76], [-1.69, 7.23, 27.48], [-0.11, 3.79, 27.21], [-1.32, 4.17, 26.78], [2.23, 6.49, 26.78], [-3.27, 5.35, 26.13], [2.27, 5.52, 25.86], [-2.09, 8.73, 25.54], [-0.1, 5.91, 25.49], [0.31, 8.52, 25.46], [-1.32, 2.5, 24.97], [0.33, 9.13, 24.27], [-3.34, 6.56, 23.92], [-2.03, 6.84, 23.99], [0.21, 4.11, 23.88], [2.7, 5.34, 23.08], [0.32, 5.17, 23.05], [-0.08, 7.48, 22.44], [-2.06, 4.7, 22.52], [-1.76, 2.27, 22.11], [0.62, 2.57, 22.16], [-1.48, 1.28, 21.19], [-0.2, 9.62, 20.94], [-1.4, 9.21, 21.23], [-1.39, 5.56, 20.22], [1.01, 5.11, 19.9], [-1.35, 5.71, 18.84], [-2.11, 3.12, 19.71], [-3.73, 6.09, 19.69]], "largest_force_eV_per_A": 0.036}, "notes_on_the_results": {"warnings": ["In the joined cell, through much of the slab of Y₂C₃, some distances between neighbours have changed by about 0.3 Å beyond any strain, so it may no longer have the structure that is named."]}, "run_times": ["structure search with the learned potential PET-MAD and D3 (88 atoms): 447 s on 16 vCPUs (AMD EPYC).", "r²SCAN+rVV10 relaxation of a slab in our DFT code, 10 runs (40 to 88 atoms): 202 to 3,796 s each on 16 vCPUs (AMD EPYC, Intel Xeon).", "r²SCAN+rVV10 single point of a slab in our DFT code, 6 runs (40 to 88 atoms): 32 to 867 s each on 16 vCPUs (AMD EPYC, Intel Xeon).", "r²SCAN+rVV10 relaxation of a slab in our DFT code (40 atoms): 185 s on 16 vCPUs (AMD EPYC).", "r²SCAN+rVV10 single point of a slab in our DFT code (40 atoms): 116 s on 16 vCPUs (AMD EPYC)."]}